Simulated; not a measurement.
{"formula": "Y2Ru3Ga", "space_group": "P6_3/mmc", "property": "orbital make-up of the electronic states", "method": {"name": "r²SCAN, with Löwdin's projections of the states", "program": "our DFT code", "known_error": "In our tests on 61 crystals, our DFT code and VASP agreed within 0.05 eV on a centre and 1 point on a share nine times in ten, but another choice of orbitals often changes a share by 10 to 60% of itself, and typically moves a centre by 0.1 eV, or by 0.3 for an early metal's d and 0.7 for a metal's p."}, "notes": ["Our DFT code projects the states on free atoms' orbitals, made orthogonal by Löwdin's method, and our own script averages over energy, so counts and shares are approximate.", "A shell's centre is the mean energy of the middle 80% of its filled states, over all its element's atoms, and its marks are the means around their 10% and 90% points. Its count includes its share of the bonds, so a formally empty shell has one too.", "Energies are from the Fermi level, and states are counted down to −12 eV, or −17 for Y 4d, Ga 4s and Ga 4p. A shell may have gaps between its marks, so its centre is a mean and needn't be a level. Weight in a distant band can pull a mark far out, and the centre too.", "Densities of states are of both spins, and are converged to about 5%, except beside narrow peaks and in dips. Those at the Fermi level are averaged over about 0.1 eV, so beside a steep edge they take in its tail.", "The rest of the states lies in shells that aren't named, such as most elements' outer s, or in no orbital, as between the atoms. Most metals' empty p shells aren't projected on, so their neighbours' counts and shares take in part of that weight.", "The d shell of Y is wide enough to take in part of the neighbours' states, so its weight in the filled states and at the Fermi level can be too high.", "The remaining notes are on the crystal's structure and ground state.", "r²SCAN can give a metal moments that are too large, or that the real one lacks, and can choose the wrong order."], "caution": "The crystal's structure or ground state is in some doubt; see the notes after the results.", "structure": {"cell": {"a": 5.398, "c": 8.558}, "sites": [["Y", "4f", "1/3", "2/3", 0.0672], ["Ru", "6h", 0.829, 0.658, 0.25], ["Ga", "2a", 0, 0, 0]], "relaxed_in": "r²SCAN", "starting_structure": "a calculated one from the Open Quantum Materials Database"}, "values": {"filled_shells": {"Y 4d": {"electrons_per_atom": 2.1, "centre_eV": -2.17, "lower_mark_eV": -4.7, "upper_mark_eV": -0.4}, "Ru 4d": {"electrons_per_atom": 7.3, "centre_eV": -2.33, "lower_mark_eV": -4.1, "upper_mark_eV": -0.7}, "Ga 4s": {"electrons_per_atom": 1.1, "centre_eV": -7.12, "lower_mark_eV": -7.9, "upper_mark_eV": -2.5}, "Ga 4p": {"electrons_per_atom": 2.2, "centre_eV": -3.05, "lower_mark_eV": -4.7, "upper_mark_eV": -0.7}}, "states_at_the_fermi_level_per_eV_per_atom": 0.57, "mean_states_per_eV_per_atom_in_ranges_from_the_fermi_level": {"−1.5 to 0 eV": 0.95, "−0.3 to 0 eV": 0.68, "0 to 0.3 eV": 0.54, "0 to 1.5 eV": 0.75}, "shares_at_the_fermi_level_percent": {"Ru 4d": 54, "Y 4d": 25, "Ga 4p": 10, "Ga 4s": 1, "the rest": 11}, "states_at_the_fermi_level_per_eV_per_atom_of_its_element": {"Y 4d": 0.43, "Ru 4d": 0.61, "Ga 4s": 0.03, "Ga 4p": 0.33}}, "ground_state": {"method": "r²SCAN", "program": "our DFT code", "energy_above_hull_meV_per_atom": 11, "magnetic_order": "ferromagnetic"}, "notes_on_the_results": {"notes": ["Within 1.5 eV of the Fermi level the density of states, per eV and atom and averaged over about 0.1 eV, is highest (1.21) at the lower end of that range. Within 1.5 eV of the Fermi level it is lowest (0.51) at the upper end of that range.", "The remaining notes are on the crystal's structure and ground state.", "The ground state leaves out spin–orbit coupling, which is strong on Ru, and can change or remove the moments, and with them the order and any gap."]}, "run_times": {"this_property": ["Our DFT code, r²SCAN single point with density of states (12 atoms, 256 k-points, 1,568-point k-mesh for the density of states, spin-polarised): 45 s on 16 vCPUs (Intel Xeon)."]}}